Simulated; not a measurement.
{"formula": "Ra3As2S8", "space_group": "P-3m1", "property": "relaxed structure and formation energy", "method": {"name": "r²SCAN+rVV10", "program": "dft", "known_error": "On compounds with a large volume per atom in our tests, it missed measured formation enthalpies by 0.06 eV per atom and volumes by 1.7% on average."}, "notes": ["A learned potential took the relaxation's first steps, and DFT finished it. No distortion of lower symmetry was looked for, except any that an order of spins or orbitals brings, so the crystal may be unstable against one.", "The values with spin–orbit coupling rest on a further run, with no atom moved. All the others leave it out.", "The hull is built from a list of measured and predicted phases of these elements, in the same method. Most of those were relaxed by a learned potential and then loosely by DFT, which in a few left the potential's cell as it was.", "A label such as Ra1 counts that element's sites, in the structure's order.", "The formation energy is relative to bcc Ra, grey As and orthorhombic S₈.", "Our list of phases has no other structure of this formula, so none was compared.", "Nearly all the compounds of Ra from which the hull is built are copies of like elements' compounds, so a missing competing phase is likelier than usual.", "Radium has no stable isotope, so this crystal is radioactive.", "The gap in r²SCAN+rVV10 is typically 20 to 30% too narrow, by our tests."], "values": {"formation_energy_eV_per_atom": -1.293, "energy_above_hull_meV_per_atom": 0, "cohesive_energy_eV_per_atom": 4.04, "band_gap_eV": 1.59, "gap_is_direct": true, "least_direct_gap_eV": 1.59, "density_g_per_cm3": 4.99, "volume_Å3_per_atom": 27.78, "magnetic_order": "none", "formation_energy_with_spin_orbit_eV_per_atom": -1.29, "band_gap_with_spin_orbit_eV": 1.59, "least_direct_gap_with_spin_orbit_eV": 1.59, "dimensions_of_bonding": 3, "is_polar": false, "nearest_neighbours_Å": {"As–S": 2.14, "Ra–S": 3.13}, "neighbours": {"Ra1": "12 S (6 at 3.40 and 6 at 3.94 Å) [distorted RaS₁₂ icosahedron]", "Ra2": "10 S (1 at 3.13, 6 at 3.45 and 3 at 3.49 Å)", "As": "4 S (1 at 2.14 and 3 at 2.17 Å) [AsS₄ tetrahedron, angles 105 to 113°]", "S1": "1 As at 2.14 Å and 4 Ra (1 at 3.13 and 3 at 3.94 Å)", "S2": "1 As at 2.17 Å and 4 Ra (1 at 3.40, 2 at 3.45 and 1 at 3.49 Å)"}, "shortest_distances_of_other_pairs_Å": {"Ra–As": 3.72}, "lowest_mixture_of_other_formulas": [{"formula": "Ra2As2S5", "space_group": "Pca2_1", "share_of_atoms": 0.692, "formation_energy_eV_per_atom": -1.258, "structure_is_by_analogy": true}, {"formula": "RaS3", "space_group": "P-42_1m", "share_of_atoms": 0.308, "formation_energy_eV_per_atom": -1.265, "structure_is_by_analogy": true}], "energy_above_that_mixture_meV_per_atom": -33}, "structure": {"cell": {"a": 6.813, "c": 8.985}, "sites": [["Ra", "1a", 0, 0, 0], ["Ra", "2d", "1/3", "2/3", 0.3715], ["As", "2d", "1/3", "2/3", 0.785], ["S", "2d", "1/3", "2/3", 0.0228], ["S", "6i", 0.1647, 0.8353, 0.69]], "relaxed_in": "r²SCAN+rVV10", "before_relaxation": {"source": "a guess, made by putting other elements into another crystal's structure, with its cell estimated from like compounds, by learned potentials and a fit to DFT's volumes", "space_group": "P-3m1", "cell": {"a": 6.896, "c": 9.11}, "sites": [["Ra", "1a", 0, 0, 0], ["Ra", "2d", "1/3", "2/3", 0.3664], ["As", "2d", "1/3", "2/3", 0.7825], ["S", "2d", "1/3", "2/3", 0.0173], ["S", "6i", 0.1662, 0.8338, 0.6895]]}}, "notes_on_the_results": {"notes": ["Through its 12 S, Ra1 shares faces with 6 Ra, edges with 6 Ra and 6 As, and corners with 6 Ra. Through its 10 S, Ra2 shares faces with 6 Ra and 1 As, edges with 3 As, and corners with 9 Ra and 1 As. Through its 4 S, As shares a face with 1 Ra, edges with 6 Ra, and a corner with 1 Ra.", "The relaxed crystal is itself among the listed phases, one built by analogy with a form of Ba₃P₂S₈.", "No moments survive from a start with parallel spins.", "The band gap is direct, at A. The valence bands are as high at Γ, to within 0.01 eV."]}, "run_times": {"relaxation_and_ground_state": ["The learned potential PET-MAD, first guess at the structure, which DFT may not use (13 atoms): 12 s on 4 vCPUs (AMD EPYC).", "r²SCAN+rVV10 single point, 3 runs (13 atoms): from 32 s (18 k-points) to 1.8 min (36 k-points, spin-polarised) on 4 vCPUs (Intel Xeon), summing to 3.8 min.", "r²SCAN+rVV10 relaxation (13 atoms, 36 k-points, 8 steps): 66 s on 16 vCPUs (Intel Xeon).", "r²SCAN+rVV10 single point with band energies, 2 runs (13 atoms, 36 k-points): 30 s (bands at 6 k-points) and 56 s (bands at 24 k-points) on 4 vCPUs (Intel Xeon).", "r²SCAN+rVV10+SOC single point with band energies (13 atoms, 18 k-points, bands at 9 k-points): 1.7 min on 16 vCPUs (Intel Xeon).", "Together these used 66 vCPU-minutes."]}}